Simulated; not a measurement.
{"subject": "Diffusion of one W adatom on Ir(111) under 1.5% of biaxial tension", "series": ["Adatoms on Ir(111) under 1.5% of biaxial tension, in which the adatom changes", "W adatoms on Ir(111), under strain, in which the biaxial strain changes"], "substrate": "The cell has Ir₆₄ and one adatom, in 11.01 × 11.01 Å at 60°, and is 22.1 Å high. It was cut from the fcc crystal (a = 3.834 Å in r²SCAN+rVV10), with close-packed rows along x, and its lowest 32 atoms are held. The clean slab was relaxed in each semilocal method, also from one random shake, which found nothing lower by over 0.02 eV. No other reconstruction was tried, whatever the real face does.", "method": {"r²SCAN+rVV10": "Plane-wave PAW in the DFT code, with a cutoff of 570 eV (the middle of a smooth one), 3 × 3 k-points centred on Γ, Gaussian smearing of 0.15 eV extrapolated to zero, and a dipole correction. Sites and saddles were run without spin, unless a test of each found a lower magnetic state. Each site and saddle is converged to 0.03 eV/Å on DFT's own forces, and each saddle's DFT curvature along its path is negative or nearly zero, unless a doubt says otherwise. Forces had an SCF tolerance of 1e-6 eV an atom, which is looser than the default. Each energy had the default, and the program's search for lower electronic states.", "PBEsol": "Converged in the same way at its own lattice constant (-0.1%), with a cutoff of 420 eV. Its points began at r²SCAN+rVV10's, and it had no search of its own for other sites or paths.", "RPBE": "Converged in the same way at its own lattice constant (+1.4%), with a cutoff of 420 eV. Its points began at r²SCAN+rVV10's, and it had no search of its own for other sites or paths.", "search": "The learned potential PET-MAD-S v1.6.0 and then PET-OMAD-S v1.0.0, corrected to this case's 13 r²SCAN+rVV10 points, proposed the structures. From 6 unlike places it found 2 sites and traced 2 paths between sites, and 4 exchanges with one surface atom, of which DFT followed the lowest if it came within about 0.6 eV of the hops. Every energy here is DFT's, but which sites a saddle joins, and the stability of each point in other directions, rest on that corrected potential. An exchange that DFT didn't follow can still end far below the adatom's lowest site.", "left_out": "The energies have no zero-point or thermal part, and no spin–orbit coupling. The cell is neutral, and the surface has no defects but those named."}, "known_errors": ["No measurement on a strained, capped, alloyed or partly covered metal was compared. Against 87 measured barriers on flat faces, mostly of metals, r²SCAN+rVV10's median error is 26% (0.08 eV), more often too high than too low, which misses our mark of 20%. Between cases that share an adatom or a substrate and differ by over 0.1 eV, it has the right order in 169 of 186 pairs, with a mean error of 47% of the mean difference. The measurements have errors too, and those of different laboratories sometimes differ severalfold. On the 67 that all three have, the median errors are 25% in r²SCAN+rVV10, 26% in PBEsol and 19% in RPBE.", "Against 26 measured adsorption energies of metal atoms, nearly all on metals, r²SCAN+rVV10's median error is 26% (0.53 eV; always guessing the measured median gives 15%), and it binds too strongly in 21. That misses our mark of 10%.", "A harder search from other starts, begun on another potential, was made for 24 random cases of this sort. It changed none of 31 barriers by over 0.03 eV, and 2 more had a value in only one of the searches. Rearranged structures are only met by chance, and it met one over 0.1 eV below the usual search's lowest in 1 of those cases. In one its lowest site was 1.6 eV (20%) higher.", "In 15 random cases on flat metals, two more layers with a finer k-mesh and more vacuum changed barriers by a mean of 0.01 eV (2% of their mean size) and at most 0.03 eV, and adsorption energies by a mean of 0.04 eV (1% or less of their mean size) and at most 0.14 eV. In 1 case the larger cell gave no barrier. In one more the two cells' lowest sites were unlike structures, 2.8 eV apart.", "In 11 random cases on flat metals, a wider cell changed barriers by a mean of 0.01 eV (3% of their mean size) and at most 0.07 eV, and adsorption energies by a mean of 0.04 eV (1% of their mean size) and at most 0.11 eV. In one more the two cells' lowest sites were unlike structures, 1.1 eV apart."], "meanings": "An adsorption energy is from the clean slab and the free atom, and is negative where the atom binds. A barrier for hopping is the highest saddle on the lowest route that was found from the adatom's lowest site to a copy of it, less that site's energy. A structure counts as rearranged, and not as a site, if an atom of the slab has left its place, or if the adatom lies over 2 Å below where it would touch the slab from above (by covalent radii).", "doubts": ["Some of these results are doubtful; see the notes after them."], "energies_eV": {"barrier for hopping, in the easiest direction": {"r²SCAN+rVV10": 0.679, "PBEsol": 0.69, "RPBE": 0.658}, "adsorption energy": {"r²SCAN+rVV10": -6.94, "PBEsol": -7.674, "RPBE": -6.39}}, "agreement_between_methods": ["The barrier for hopping spans 0.032 eV among these 3 methods, or 5% of their mean size.", "The adsorption energy spans 1.284 eV among these 3 methods, or 18% of their mean size.", "They agree on the sign of each energy that more than one of them gives."], "rates_per_second": {"about": "At 25, 100, 250 and 400 °C, for crossing one copy of that saddle from the site that its barrier counts from, by transition-state theory with no tunnelling or recrossing. Every method takes r²SCAN+rVV10's prefactors, which treat the adatom alone, on a held slab, as a quantum harmonic oscillator. The prefactors haven't been checked against measurements, and an error of 0.1 eV in a barrier changes a rate 49-fold at 25 °C and 5.6-fold at 400 °C.", "hopping, in the easiest direction": {"prefactor": "3.0e12, 3.0e12, 3.0e12, 3.0e12 (from vibrations of 3.7, 3.7 and 6.2 THz at the site, and 4.6 and 6.0 THz across the saddle)", "r²SCAN+rVV10": "9.9e0, 2.0e3, 8.5e5, 2.4e7", "PBEsol": "6.5e0, 1.4e3, 6.7e5, 2.0e7", "RPBE": "2.3e1, 3.9e3, 1.4e6, 3.5e7", "fastest_over_slowest": "3.5, 2.7, 2, 1.7"}}, "routes_in_r²SCAN+rVV10": {"barrier for hopping, in the easiest direction": "Routes of this height span the whole plane. On the corrected potential one of them has 2 moves, of 1.6 and 1.6 Å, and advances by (2.8, 0.0) Å."}, "sites_and_saddles_in_r²SCAN+rVV10": {"lowest site": {"place": "an hcp hollow (above an atom of the second layer)", "nearest_neighbours_A": "3 Ir at 2.34", "height_over_the_clean_slab's_outermost_atom_A": 1.66, "most_displaced_atom_of_the_slab": "Ir, by 0.19 Å", "adatom's_Bader_charge_e": 0.88, "adatom's_Hirshfeld_moment_muB": 0.0, "change_in_the_work_function_eV": -0.92, "atoms_around_the_adatom_A": "W 0.00 0.00 0.00; Ir 0.00 -1.75 -1.56; Ir 1.51 0.87 -1.56; Ir -1.51 0.87 -1.56; Ir 2.79 -1.61 -1.65; Ir 0.00 3.22 -1.65; Ir -2.79 -1.61 -1.65; Ir 0.00 0.00 -3.79"}, "saddle of the hop": {"energy_over_the_lowest_site_eV": 0.679, "place": "a bridge", "nearest_neighbours_A": "2 Ir at 2.28, 1 Ir at 2.73", "height_over_the_clean_slab's_outermost_atom_A": 1.65, "most_displaced_atom_of_the_slab": "Ir, by 0.25 Å", "adatom's_Bader_charge_e": 0.85, "adatom's_Hirshfeld_moment_muB": 0.0, "change_in_the_work_function_eV": -0.88, "adatom's_rough_share_of_the_motion_along_the_path": 0.84, "atoms_around_the_adatom_A": "W 0.00 0.00 0.00; Ir -0.84 -1.38 -1.60; Ir 0.77 1.42 -1.60; Ir 1.98 -1.14 -1.48; Ir -2.11 1.22 -1.54; Ir -0.74 0.43 -3.77; Ir 0.63 -3.61 -1.64; Ir 3.44 1.26 -1.64; Ir -0.75 3.65 -1.65; Ir -3.54 -1.17 -1.65"}, "other site 1": {"energy_over_the_lowest_site_eV": 0.214, "place": "an fcc hollow (above no atom of the second layer)", "nearest_neighbours_A": "3 Ir at 2.33", "height_over_the_clean_slab's_outermost_atom_A": 1.68, "most_displaced_atom_of_the_slab": "Ir, by 0.22 Å", "adatom's_Bader_charge_e": 0.88, "adatom's_Hirshfeld_moment_muB": 0.0, "change_in_the_work_function_eV": -0.87, "atoms_around_the_adatom_A": "W 0.00 0.00 0.00; Ir -1.52 -0.88 -1.53; Ir 0.00 1.76 -1.53; Ir 1.52 -0.88 -1.53; Ir 0.00 -3.24 -1.66; Ir -2.80 1.62 -1.66; Ir 2.80 1.62 -1.66; Ir 1.36 0.79 -3.81; Ir -1.36 0.79 -3.81; Ir 0.00 -1.57 -3.81"}}, "clean_surface": {"work_function_eV": {"r²SCAN+rVV10": 5.58, "PBEsol": 5.57, "RPBE": 5.31}, "top_layer's_d_band_centre_from_the_Fermi_level_eV": {"r²SCAN+rVV10": {"Ir": -2.21}}}, "free_atom": {"moment_muB": {"r²SCAN+rVV10": 6.0, "PBEsol": 6.0, "RPBE": 6.0}, "note": "Each is that method's lowest state, while the real atom has 4 unpaired electrons (by ASE's table)."}, "notes_on_the_results": {"doubts": ["For the clean slab, the program warned in r²SCAN+rVV10 that it couldn't rule out a lower magnetic state."]}, "run_times": ["r²SCAN+rVV10 relaxation of a bulk metal in the DFT code (1 atoms): 12 s on 8 vCPUs (AMD EPYC).", "r²SCAN+rVV10 relaxation of a clean slab (64 atoms): 1,209 s on 16 vCPUs (AMD EPYC).", "search for sites and paths on the learned potential PET-MAD-S v1.6.0 (65 atoms): 172 s on 8 vCPUs (Intel Xeon).", "r²SCAN+rVV10 single points that steer the search in the DFT code, 2 runs (65 atoms): 21 s each on one H100.", "search for sites and paths on the learned potential PET-OMAD-S v1.0.0, corrected to the DFT points so far, 2 runs (65 atoms): 66 to 111 s each on 8 vCPUs (AMD EPYC, Intel Xeon).", "r²SCAN+rVV10 points that settle a minimum, and its search for lower states, in the DFT code, 2 runs (65 atoms): 52 to 57 s each on one H100.", "r²SCAN+rVV10 points that settle a saddle, and its search for lower states, in the DFT code (65 atoms): 72 s on one H100.", "r²SCAN+rVV10 single point of a clean slab, with the search for lower states, in the DFT code (64 atoms): 2,660 s on 16 vCPUs (AMD EPYC).", "r²SCAN+rVV10 states of a free atom in the DFT code (1 atoms): 43 s on 8 vCPUs (AMD EPYC).", "r²SCAN+rVV10 single points for the adatom's vibrations in the DFT code, 2 runs (65 atoms): 25 to 27 s each on one H100.", "PBEsol relaxation of a bulk metal in the DFT code (1 atoms): 8 s on 8 vCPUs (AMD EPYC).", "PBEsol relaxation of a clean slab, 2 runs (64 atoms): 33 to 259 s each on 16 vCPUs (AMD EPYC, Intel Xeon).", "PBEsol single point of a clean slab, with the search for lower states, in the DFT code (64 atoms): 308 s on 16 vCPUs (AMD EPYC).", "PBEsol states of a free atom in the DFT code (1 atoms): 13 s on 8 vCPUs (AMD EPYC).", "PBEsol points that settle a minimum, and its search for lower states, in the DFT code, 2 runs (65 atoms): 23 to 31 s each on one H100.", "PBEsol points that settle a saddle, and its search for lower states, in the DFT code (65 atoms): 29 s on one H100.", "RPBE relaxation of a bulk metal in the DFT code (1 atoms): 9 s on 8 vCPUs (AMD EPYC).", "RPBE relaxation of a clean slab, 2 runs (64 atoms): 30 to 419 s each on 16 vCPUs (AMD EPYC).", "RPBE single point of a clean slab, with the search for lower states, in the DFT code (64 atoms): 255 s on 16 vCPUs (AMD EPYC).", "RPBE states of a free atom in the DFT code (1 atoms): 13 s on 8 vCPUs (AMD EPYC).", "RPBE points that settle a minimum, and its search for lower states, in the DFT code, 2 runs (65 atoms): 25 to 29 s each on one H100.", "RPBE points that settle a saddle, and its search for lower states, in the DFT code (65 atoms): 28 s on one H100."]}